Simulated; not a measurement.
{"formula": "ZrMn6Sn6", "space_group": "P6/mmm", "property": "orbital make-up of the electronic states", "method": {"name": "r²SCAN, with Löwdin's projections of the states", "program": "our DFT code", "known_error": "In our tests on 61 crystals, our DFT code and VASP agreed within 0.05 eV on a centre and 1 point on a share nine times in ten, but another choice of orbitals often changes a share by 10 to 60% of itself, and typically moves a centre by 0.1 eV, or by 0.3 for an early metal's d and 0.7 for a metal's p."}, "notes": ["Our DFT code projects the states on free atoms' orbitals, made orthogonal by Löwdin's method, and our own script averages over energy, so counts and shares are approximate.", "A shell's centre is the mean energy of the middle 80% of its filled states, over all its element's atoms, and its marks are the means around their 10% and 90% points. Its count includes its share of the bonds, so a formally empty shell has one too.", "Energies are from the Fermi level, and states are counted down to −12 eV, or −17 for Zr 4d, Sn 5s and Sn 5p. A shell may have gaps between its marks, so its centre is a mean and needn't be a level. Weight in a distant band can pull a mark far out, and the centre too.", "Densities of states are of both spins, and are converged to about 5%, except beside narrow peaks and in dips. Those at the Fermi level are averaged over about 0.1 eV, so beside a steep edge they take in its tail.", "The rest of the states lies in shells that aren't named, such as most elements' outer s, or in no orbital, as between the atoms. Most metals' empty p shells aren't projected on, so their neighbours' counts and shares take in part of that weight.", "These states are calculated without spin–orbit coupling, which would split Sn 5p.", "The remaining notes are on the crystal's structure and ground state.", "r²SCAN can give a metal moments that are too large, or that the real one lacks, and can choose the wrong order.", "r²SCAN's large moments on Mn made several metals' volumes over 5% too large in our tests."], "values": {"filled_shells": {"Zr 4d": {"electrons_per_atom": 3.3, "centre_eV": -1.79, "lower_mark_eV": -5.9, "upper_mark_eV": -0.4}, "Mn 3d": {"electrons_per_atom": 5.7, "centre_eV": -2.79, "lower_mark_eV": -4.4, "upper_mark_eV": -0.9}, "Sn 5s": {"electrons_per_atom": 1.5, "centre_eV": -7.77, "lower_mark_eV": -10.2, "upper_mark_eV": -3.1}, "Sn 5p": {"electrons_per_atom": 3.0, "centre_eV": -3.35, "lower_mark_eV": -7.1, "upper_mark_eV": -0.9}}, "states_at_the_fermi_level_per_eV_per_atom": 0.75, "mean_states_per_eV_per_atom_in_ranges_from_the_fermi_level": {"−1.5 to 0 eV": 0.61, "−0.3 to 0 eV": 0.51, "0 to 0.3 eV": 0.77, "0 to 1.5 eV": 0.58}, "shares_at_the_fermi_level_percent": {"Mn 3d": 66, "Sn 5p": 15, "Zr 4d": 8, "Sn 5s": 3, "the rest": 8}, "states_at_the_fermi_level_per_eV_per_atom_of_its_element": {"Zr 4d": 0.75, "Mn 3d": 1.07, "Sn 5s": 0.046, "Sn 5p": 0.25}}, "structure": {"cell": {"a": 5.562, "c": 9.138}, "sites": [["Zr", "1a", 0, 0, 0], ["Mn", "6i", 0.5, 0, 0.2453], ["Sn", "2c", "1/3", "2/3", 0], ["Sn", "2d", "1/3", "2/3", 0.5], ["Sn", "2e", 0, 0, 0.3286]], "relaxed_in": "r²SCAN", "starting_structure": "a calculated one from the Materials Project"}, "ground_state": {"method": "r²SCAN", "program": "our DFT code", "energy_above_hull_meV_per_atom": 7, "magnetic_order": "antiferromagnetic"}, "notes_on_the_results": {"notes": ["Within 1.5 eV of the Fermi level the density of states, per eV and atom and averaged over about 0.1 eV, is highest (0.94) at +1.45 eV. Within 1.5 eV of the Fermi level it is lowest (0.32) at +0.50 eV."]}, "run_times": {"this_property": ["Our DFT code, r²SCAN single point with density of states (26 atoms, 192 k-points, 784-point k-mesh for the density of states, spin-polarised): 2.1 min on 16 vCPUs (AMD EPYC)."]}}